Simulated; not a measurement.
{"material": "amorphous Ge₁₄Sb₉Te₇₁Se₆", "family": "selector and phase-change alloys", "design": {"base": "Te", "second": "Sb", "second_percent": 9, "third": "Ge", "third_percent": 14, "fourth": "Se", "fourth_percent": 6}, "nominal_atomic_percent": {"Ge": 14.0, "Sb": 9.0, "Se": 6.0, "Te": 71.0}, "method": "A learned potential (a NEP) cooled 6 melts of about 100 atoms (starting temperature 1200 K) at 0.7 K/ps, under 0.3 GPa, and another, PET-MAD, annealed them. r²SCAN+rVV10 then relaxed each glass's atoms and volume at 0 K. The melts were cooled under a load, which was chosen to bring six trial glasses near their measured densities. So fast a quench leaves more disorder than a real glass has, and the composition may really crystallise or unmix. VASP then calculated the cells in r²SCAN+rVV10 at one k-point, without spin. A cell counts as relaxed if no force is over 0.15 eV/Å. A learned potential proposes how the ions follow a strain or a field, and directions in which it slides are pinned. That can leave one cell's modulus a fifth too high. The moduli are Voigt's averages, an upper bound. Neighbours are counted within 0.4 Å of the sum of their covalent radii but not across four-membered rings, and their means are over the atoms. The mean bond length averages each kind of bond's median. The formation energy is from the elements' crystals and molecules, whose runs had their own cutoff and k-meshes, with no correction. The electrons' responses are plain r²SCAN's. The spectrum is of independent electrons on a finer mesh, with the empty bands raised by HSE06's shift. Tauc's line is fitted where α is 100,000 to 400,000 per cm. The index is at 1550 nm, from that spectrum alone. The index leaves out the defects' absorption, below the Tauc gap or under 0.25 eV in r²SCAN. A nearly gapless cell's index can be a fifth from the others'.", "check_against_measurements": {"summary": "Against measurements on chalcogenide films and glasses, this method's mean error, and its root-mean-square error in a change, were: density 3% low and 4% (32 cases, and 1 with no value); Young's modulus 14% low and 20% (32 cases); index 7% high and 11% (18 cases); dielectric constant κ 4% high and 24% (8 cases, and 2 with no value); Tauc gap 22% low and 29% (27 cases). Over amorphous materials of all sorts, they were 1% high and 2% for 50 bond lengths, and 1% high and 13% for 53 coordination numbers. Between like materials the Tauc gap did no better than predicting no change. There were too few cases to judge dielectric constant κ. No formation energy or thermal conductivity was compared.", "properties": {"density": {"bar": "met", "least_change_taken_as_resolved": "10%"}, "Young's modulus": {"bar": "missed, with an error in a change of 20%, against a bar of 13% and 44% for predicting no change", "least_change_taken_as_resolved": "22%"}, "refractive index": {"bar": "missed, with an error in a change of 11%, against a bar of 3.5% and 22% for predicting no change", "least_change_taken_as_resolved": "13%"}, "mean bond length": {"bar": "missed, with an error in a change of 2.7% among films, against a bar of 2% and 22% for predicting no change", "least_change_taken_as_resolved": "4%"}, "mean coordination number": {"bar": "missed, with an error in a change of 13% (15% among films), against a bar of 10% and 69% for predicting no change", "least_change_taken_as_resolved": "17%"}}, "failed": {"Tauc gap, between like materials": "an error in a change of 29%, against a bar of 9% and 24% for predicting no change"}}, "remarks": ["Tauc's line is fitted to the cells' mean r²SCAN spectrum of independent electrons, raised by that much, where α is 100,000 to 400,000 cm⁻¹."], "density_g_per_cm3": {"mean": 5.495, "standard_error": 0.026, "cells": 6}, "youngs_modulus_gpa": {"mean": 19.081, "standard_error": 0.819, "cells": 6}, "refractive_index": {"mean": 4.503, "standard_error": 0.092, "cells": 4}, "tauc_gap_ev": {"mean": 0.618, "standard_error": 0.041, "cells": 4}, "mean_coordination": {"mean": 2.497, "standard_error": 0.034, "cells": 6}, "mean_bond_length_angstrom": {"mean": 2.74, "standard_error": 0.007, "cells": 6}, "formation_energy_ev_per_atom": {"mean": 0.044, "standard_error": 0.003, "cells": 6}, "reuss_lower_bound_on_youngs_modulus_gpa": 17.12, "neighbours": {"Ge": {"Ge": {"number": 0.071, "median_distance_angstrom": 2.48}, "Se": {"number": 0.583, "median_distance_angstrom": 2.391}, "Te": {"number": 3.143, "median_distance_angstrom": 2.633}}, "Sb": {"Se": {"number": 0.37, "median_distance_angstrom": 2.643}, "Te": {"number": 2.833, "median_distance_angstrom": 2.907}}, "Se": {"Ge": {"number": 1.361, "median_distance_angstrom": 2.391}, "Sb": {"number": 0.556, "median_distance_angstrom": 2.643}, "Te": {"number": 0.056, "median_distance_angstrom": 2.579}}, "Te": {"Ge": {"number": 0.621, "median_distance_angstrom": 2.633}, "Sb": {"number": 0.36, "median_distance_angstrom": 2.907}, "Te": {"number": 1.205, "median_distance_angstrom": 2.829}}}, "spectrum": {"note": "Near and below the gap it includes the defect states that so fast a quench leaves.", "photon_energy_ev": [0.1, 0.6, 1.1, 1.6, 2.1, 2.6, 3.1, 3.6], "epsilon_2": [0.0, 4.514, 7.333, 14.163, 17.45, 17.721, 14.994, 12.208]}, "notes_on_the_results": {"remarks": ["Cell 2 gave no response to a field. Its gap in r²SCAN is under 0.25 eV, which is too narrow for a finite field.", "Cell 3 gave no response to a field. The electrons didn't reach self-consistency.", "Cell 4 gave no response to a field. The electrons didn't reach self-consistency.", "HSE06's highest filled and lowest empty levels at Γ, which may be a defect's, lie 0.89, 0.34, 0.79, 0.99 eV apart in the cells. It puts the six levels on each side of the gap 0.30 eV further apart, on average, than r²SCAN does.", "The cells' own indices are 4.513, 4.776, 4.445, 4.312, and those cells' mean density is 5.505 g/cm³.", "These cells' mean spectrum absorbs at the index's wavelength (α is about 30,000 cm⁻¹), so that figure is the real part."]}, "run_times": ["melt and quench on a learned NEP in LAMMPS, and an anneal on PET-MAD-S 1.6, 6 runs (97 to 102 atoms): 889 to 994 s each on 4 vCPUs (AMD EPYC).", "r²SCAN+rVV10 relaxation in VASP, 6 runs (97 to 102 atoms): 873 to 4,333 s each on 16 vCPUs (AMD EPYC, Intel Xeon).", "r²SCAN response to a field in VASP (97 atoms): 2,963 s on 16 vCPUs (AMD EPYC).", "r²SCAN+rVV10 force constants in VASP (97 atoms): 726 s on 16 vCPUs (AMD EPYC).", "r²SCAN+rVV10 elastic constants in VASP, 6 runs (97 to 102 atoms): 1,156 to 1,760 s each on 16 vCPUs (AMD EPYC, Intel Xeon).", "HSE06 levels in VASP, 4 runs (97 to 102 atoms): 239 to 347 s each on 16 vCPUs (AMD EPYC).", "r²SCAN optical spectrum in VASP, 4 runs (97 to 102 atoms): 786 to 926 s each on 16 vCPUs (AMD EPYC).", "r²SCAN response to a field in VASP, with no result, 3 runs: 121 to 8,214 s each on 16 vCPUs (AMD EPYC, Intel Xeon)."]}